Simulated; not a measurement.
{"formula": "SrC2", "space_group": "I4/mmm", "property": "Seebeck coefficient against doping and temperature", "of": {"carriers": "holes"}, "method": {"name": "Boltzmann equation at a constant relaxation time, on r²SCAN's bands with spin–orbit coupling", "program": "The DFT code and BoltzTraP2 26.3.1", "known_error": "In our only tests with gaps over 1 eV in r²SCAN, on three oxides and TiCoSb, whose gaps reach 2.2 eV, it fell short of all 14 measured coefficients, typically by a third."}, "notes": ["BoltzTraP2 interpolated the bands from 280 k-points that symmetry leaves distinct, and misses further points near the edges by about 1 meV.", "Each mass is that of one parabolic band with as many holes and the same conductivity or Seebeck coefficient.", "The values without an axis are for grains of all orientations side by side.", "While one sign of carrier conducts, the coefficient depends on how the relaxation time changes with energy, and not on its length. The second set of values has scattering in proportion to the density of states, which in doped crystals missed measurements by more, nearly always falling short, and sometimes had the wrong sign.", "Doping only moves the Fermi level in the static crystal's bands, which is crude at 10²¹ per cm³. Phonon drag and polarons are left out, and whether the crystal can be so doped or so heated isn't calculated.", "The remaining notes are on the crystal's structure and ground state.", "The gap in r²SCAN is typically 20 to 30% too narrow, by our tests."], "caution": "Some of these results are doubtful; see the notes after them.", "values": {"net_doping_per_cm3": [1e+18, 1e+19, 1e+20, 1e+21], "seebeck_coefficient_microvolt_per_K": {"300 K": [701, 503, 307, 132], "600 K": [805, 607, 410, 223], "900 K": [858, 660, 462, 267]}, "seebeck_coefficient_with_scattering_by_density_of_states_microvolt_per_K": {"300 K": [657, 459, 266, 94], "600 K": [744, 546, 349, 162], "900 K": [805, 607, 410, 221]}, "seebeck_coefficient_by_axis_microvolt_per_K": {"a": {"300 K": [695, 496, 300, 117], "600 K": [775, 576, 379, 188], "900 K": [819, 621, 423, 228]}, "c": {"300 K": [708, 510, 315, 148], "600 K": [832, 634, 437, 250], "900 K": [883, 684, 486, 290]}}, "conductivity_over_relaxation_time_1e18_per_ohm_m_s": {"300 K": [0.0091, 0.091, 0.91, 9.3], "600 K": [0.0095, 0.095, 0.95, 9.6], "900 K": [0.0096, 0.096, 0.96, 9.6]}, "conductivity_over_relaxation_time_by_axis_1e18_per_ohm_m_s": {"a": {"300 K": [0.0074, 0.073, 0.73, 7.1], "600 K": [0.0066, 0.066, 0.66, 6.2], "900 K": [0.0056, 0.056, 0.56, 5.3]}, "c": {"300 K": [0.013, 0.13, 1.3, 14], "600 K": [0.015, 0.15, 1.5, 16], "900 K": [0.017, 0.17, 1.8, 18]}}, "fermi_level_below_the_valence_band_top_eV": {"300 K": [-0.15, -0.09, -0.02, 0.06], "600 K": [-0.35, -0.23, -0.11, 0.03], "900 K": [-0.57, -0.39, -0.21, -0.02]}, "conductivity_mass_in_electron_masses": {"300 K": [3.1, 3.1, 3.1, 3.0], "600 K": [3.0, 3.0, 3.0, 2.9], "900 K": [2.9, 2.9, 2.9, 2.9]}, "seebeck_mass_in_electron_masses": {"300 K": [5.0, 5.0, 5.0, 5.1], "600 K": [5.6, 5.6, 5.6, 5.8], "900 K": [5.6, 5.6, 5.6, 5.6]}, "highest_power_factor_over_relaxation_time_1e10_W_per_m_K2_s": {"300 K": 16, "600 K": 48, "900 K": 69}, "doping_at_that_power_factor_per_cm3": {"300 K": 1e+21, "600 K": 1e+21, "900 K": 1e+21}, "seebeck_coefficient_at_that_power_factor_microvolt_per_K": {"300 K": 132, "600 K": 223, "900 K": 267}, "gap_of_these_bands_eV": 2.0}, "structure": {"cell": {"a": 4.101, "c": 6.806}, "sites": [["Sr", "2a", 0, 0, 0], ["C", "4e", 0, 0, 0.408]], "relaxed_in": "r²SCAN", "starting_structure": "a calculated one from the Materials Project"}, "ground_state": {"method": "r²SCAN", "program": "dft", "energy_above_hull_meV_per_atom": 11, "magnetic_order": "none"}, "notes_on_the_results": {"notes": ["The bands have a gap of 2.00 eV, against a gap of 2.01 eV without spin–orbit coupling.", "Within 0.3 eV of their top, the valence bands have maxima at a point near k = (0, 0, 0.8) (2 valleys) and at the zone-boundary point k = (0.5, 0.5, 0.5) (2 valleys, 0.15 eV lower). Here k is in the reciprocal axes of the conventional cell. Valleys with a barrier of under 15 meV between them count as one.", "The highest power factor is sought among the dopings of 10¹⁷ to 10²¹ per cm³ that give the coefficient the carriers' own sign, and leave the Fermi level within 0.5 eV of the gap. At 300, 600 and 900 K it is still rising at one of those limits."]}, "run_times": {"this_property": ["r²SCAN+SOC single point with band energies, 3 runs (3 atoms, 144 k-points): from 6 s (bands at 75 k-points) to 11 s (bands at 190 k-points) on 4 vCPUs (AMD EPYC), summing to 23 s.", "BoltzTraP2, band interpolation and Boltzmann transport (3 atoms, 4 bands, 280 irreducible k-points): 7 s on 4 vCPUs (Intel Xeon).", "BoltzTraP2, band interpolation and search for valleys (3 atoms, 4 bands, 280 irreducible k-points): 4 s on 4 vCPUs (Intel Xeon).", "Together these used 2.3 vCPU-minutes."]}}